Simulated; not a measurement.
{"formula": "LiZnPS4", "space_group": "I-4", "property": "effective masses", "method": {"name": "r²SCAN without spin–orbit coupling or phonons, as the bare bands' conductivity masses, averaged over each edge's carriers at 300 K", "program": "The DFT code and BoltzTraP2 26.3.1", "known_error": "In our tests against HSE06 with spin–orbit coupling, r²SCAN's mean masses were 8% off for the electrons of 12 semiconductors and 13% off for the holes of nine, which were mostly too light."}, "notes": ["A carrier's mass is the harmonic mean over directions.", "The distance to the next band is the least at one k-point, among the states within 0.1 eV of the edge.", "Coordinates of k are in the reciprocal axes of the conventional cell.", "The remaining notes are on the crystal's structure and ground state.", "The gap in r²SCAN is typically 20 to 30% too narrow, by our tests."], "values": {"electron_mass_mₑ": 1.3, "electron_masses_by_direction_mₑ": {"in the ab plane": 1.9, "along c": 0.75}, "electron_density_of_states_mass_mₑ": 1.4, "effective_density_of_conduction_states_at_300_K_per_cm3": 4.3e+19, "conduction_bottom_at": "zone-boundary point k = (0, 0, 1)", "distance_to_the_next_conduction_band_eV": 0.96, "hole_mass_mₑ": 1.2, "hole_masses_by_direction_mₑ": {"in the ab plane": 1.1, "along c": 1.4}, "hole_density_of_states_mass_mₑ": 1.9, "effective_density_of_valence_states_at_300_K_per_cm3": 6.4e+19, "valence_top_at": "zone-boundary point k = (0.5, 0.5, 0)", "distance_to_the_next_valence_band_eV": 0.47}, "structure": {"cell": {"a": 5.772, "c": 8.973}, "sites": [["Li", "2a", 0, 0, 0], ["Zn", "2b", 0, 0, 0.5], ["P", "2c", 0, 0.5, 0.25], ["S", "8g", 0.2095, 0.2764, 0.3659]], "relaxed_in": "r²SCAN", "starting_structure": "a measured one from the Crystallography Open Database"}, "ground_state": {"method": "r²SCAN", "program": "dft", "energy_above_hull_meV_per_atom": 0, "magnetic_order": "none"}, "run_times": {"this_property": ["r²SCAN single point with band energies (7 atoms, 4×4×4 k-mesh, bands at 52 k-points): 9 s on 4 vCPUs (AMD EPYC).", "r²SCAN single point with band energies, 4 runs (7 atoms, 4×4×4 k-mesh): from 6 s (bands at 320 k-points) to 14 s (bands at 278 k-points) on 16 vCPUs (AMD EPYC), summing to 43 s.", "BoltzTraP2, band interpolation and Boltzmann transport (7 atoms, 3 bands, 555 irreducible k-points): 7 s on 4 vCPUs (AMD EPYC).", "Together these used 13 vCPU-minutes."]}}